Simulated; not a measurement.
{"formula": "Ti5MoN6", "space_group": "C2/m", "property": "dilute substitutional solute", "of": {"solute": "S"}, "method": {"name": "r²SCAN supercell, relaxed in a fixed cell and corrected for its strain", "program": "dft", "known_error": "In pure non-magnetic metals, plain r²SCAN missed 22 measured heats of solution by 0.13 eV on average and up to 0.5, 32 changes of volume by 0.6 Å³ and up to 3.8, with transition metals' the worst, and 18 bindings with a vacancy by 0.07 eV and up to 0.2, and all three heats at saturation were 0.3 to 0.7 eV too high; no compound was checked."}, "notes": ["One atom of S took the place of one of N or Ti or Mo in a supercell of 96 atoms that repeats every 10.4 Å, and the atoms were relaxed in the fixed cell. Each of six unlike sites was calculated.", "An element's sites are numbered in the order in which the structure lists them."], "structure": {"cell": {"a": 5.202, "b": 9.015, "c": 5.184, "beta": 109.38}, "sites": [["Ti", "2a", 0, 0, 0], ["Ti", "4g", 0, 0.3382, 0], ["Ti", "4h", 0, 0.166, 0.5], ["Mo", "2d", 0, 0.5, 0.5], ["N", "4i", 0.2423, 0, 0.7541], ["N", "8j", 0.2438, 0.1721, 0.2453]], "relaxed_in": "r²SCAN", "starting_structure": "a calculated one from the Alexandria database"}, "values": {"replaces": "N", "site": ["N", "8j", 0.2438, 0.1721, 0.2453], "heat_of_solution_from_its_element_eV": 1.46, "chemical_potential_of_the_replaced_atom_for_that_heat_from_its_element_eV": -1.09, "heat_of_solution_at_saturation_eV": 2.93, "change_of_volume_Å3_per_solute_atom": 11.5}, "ground_state": {"method": "r²SCAN", "program": "dft", "energy_above_hull_meV_per_atom": 34, "magnetic_order": "none"}, "notes_on_the_results": {"notes": ["Its heat of solution on N2 is 1.46 eV, counted from orthorhombic S₈ (space group Fddd). By these energies the host lies above a mixture of other phases, and so can't grow in equilibrium. The conditions that those would set stand in for its growth, with a chemical potential, counted from the element at 0 K, of −1.09 eV for N. The heat would be 1.65 eV on N1, 5.66 eV on Ti2, 5.66 eV on Ti3, 5.77 eV on Mo and 5.97 eV on Ti1. At saturation the heat on N2 is 2.93 eV, with chemical potentials, counted from the elements at 0 K, of −1.47 eV for S and −1.09 eV for N, in equilibrium with elemental Mo, solid Mo₅N₆ (structure by analogy) and solid MoS₂ from the Materials Project. That heat depends on how stable solid Mo₅N₆ really is, for which only a predicted structure was used. The higher the heat at saturation, the less dissolves. The host lies 34 meV per atom above its competing phases of other formulas, and is taken as level with them for the chemical potentials, which is a convention: setting them by the host and some of those phases could move a heat by many times that much.", "With the S on N2, relaxing moves the nearest atoms: 5 Ti by 0.23 Å outwards on average; 1 Mo by 0.25 Å outwards. The S ends 0.08 Å off the site, and as nearest neighbours has 5 Ti at 2.35 to 2.38 Å and 1 Mo at 2.35 Å. By the cell's stress and the host's bulk modulus, each atom of S would swell the crystal by 11.5 Å³, or 121% of a mean atom's volume. For the fixed cell's strain, 0.09 eV has been taken off its energy there. For a large misfit, larger cells changed the heats by up to 0.2 eV in our three tests, and may change them by more. The solute is set against the supercell relaxed without it, which lies 0.10 eV under the undistorted crystal. This state has no moments, and no run started with one on the solute.", "On N1 the S would change the volume by +11.3 Å³, and has 5 Ti at 2.32 to 2.35 Å and 1 Mo at 2.33 Å. On Ti2 it would change the volume by +3.6 Å³, and has 6 N at 1.65 to 2.52 Å. On Ti3 it would change the volume by +4.7 Å³, and has 6 N at 1.67 to 2.50 Å. On Mo it would change the volume by +3.1 Å³, and has 6 N at 1.67 to 2.53 Å.", "No site between the atoms was calculated. Each cell was relaxed again after the S had been pushed 0.3 Å off its place, so that no symmetry could hold it. That lowered the cell's energy by 0.36 eV for the lone S on Ti2, 0.39 eV for the lone S on Ti3, 1.15 eV for the lone S on Mo and 0.85 eV for the lone S on Ti1, and the results above are for those forms. A lower form may still have been missed. Zero-point motion and the entropy of vibrations are left out."]}, "run_times": {"this_property": ["Choice of a supercell: 2 s on 16 vCPUs (AMD EPYC).", "r²SCAN single point (12 atoms, 1,440 k-points): 25 s on 4 vCPUs (AMD EPYC).", "r²SCAN single point, 31 runs: from 23 s (12 atoms, 1,440 k-points) to 12 min (96 atoms, 180 k-points) on 16 vCPUs, summing to 2.8 h.", "r²SCAN relaxation in a fixed cell, 22 runs (96 atoms, 3×3×3 k-mesh): from 35 s (6 steps) to 6.9 min (9 steps) on 16 vCPUs, summing to 77 min.", "Together these used 65 vCPU-hours.", "Its runs, timed or not, include those on the perfect crystal, but not any shared ones behind its elements' energies and its competing phases."]}}